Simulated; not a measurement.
{"formula": "Rb3Nb2AsSe11", "space_group": "Cc", "property": "relaxed structure and ground state", "method": {"name": "optB86b-vdW", "program": "VASP 6.6.1", "in_general": "The crystal is relaxed with density functional theory in VASP, a plane-wave PAW code, using optB86b-vdW, a nonlocal van der Waals functional, with spin. DFT starts from a learned potential's guess (PET-MAD or PET-OMat) where that lies near the starting structure, and from the starting structure too where the guess goes far. A few collinear magnetic orders are tried wherever a moment survives, and the relaxation keeps the starting symmetry unless such an order lowers it. All this is at 0 K, for perfectly ordered crystals, without zero-point energy, spin–orbit coupling or a Hubbard U. VASP gives the energies, forces and stresses, and our own optimiser moves the atoms and the cell, with the stress corrected for the finite cutoff."}, "values": {"volume_Å3_per_atom": 28.89, "density_g_per_cm3": 4.69, "formation_energy_eV_per_atom": -0.756, "band_gap_eV": 1.09, "least_direct_gap_eV": 1.17, "magnetic_order": "none"}, "structure": {"cell": {"a": 15.037, "b": 13.241, "c": 9.998, "beta": 99.32}, "sites": [["Rb", "4a", 0, 0.0699, 0], ["Rb", "4a", 0.1117, 0.4205, 0.7568], ["Rb", "4a", 0.2482, 0.0747, 0.6646], ["Nb", "4a", 0.1998, 0.2286, 0.2706], ["Nb", "4a", 0.3811, 0.2986, 0.0827], ["As", "4a", 0.465, 0.1623, 0.8128], ["Se", "4a", 0.0342, 0.1676, 0.6675], ["Se", "4a", 0.0866, 0.3127, 0.079], ["Se", "4a", 0.1174, 0.3426, 0.4314], ["Se", "4a", 0.1285, 0.0795, 0.3303], ["Se", "4a", 0.2047, 0.207, 0.0094], ["Se", "4a", 0.2943, 0.4669, 0.025], ["Se", "4a", 0.3044, 0.4058, 0.2517], ["Se", "4a", 0.3297, 0.2523, 0.4786], ["Se", "4a", 0.3691, 0.1615, 0.2866], ["Se", "4a", 0.3947, 0.3255, 0.8238], ["Se", "4a", 0.3896, 0.103, 0.0035]], "relaxed_in": "optB86b-vdW", "starting_structure": "a measured one from the Crystallography Open Database", "before_relaxation": {"space_group": "Cc", "cell": {"a": 15.111, "b": 13.242, "c": 10.041, "beta": 99.77}, "sites": [["Rb", "4a", 0, 0.0679, 0], ["Rb", "4a", 0.1149, 0.4234, 0.7541], ["Rb", "4a", 0.2502, 0.0785, 0.6734], ["Nb", "4a", 0.2013, 0.2259, 0.2726], ["Nb", "4a", 0.3851, 0.2929, 0.0881], ["As", "4a", 0.4683, 0.157, 0.822], ["Se", "4a", 0.0344, 0.1689, 0.6731], ["Se", "4a", 0.0906, 0.3072, 0.0764], ["Se", "4a", 0.1208, 0.3407, 0.4305], ["Se", "4a", 0.131, 0.0796, 0.3308], ["Se", "4a", 0.2054, 0.2043, 0.0143], ["Se", "4a", 0.2986, 0.4602, 0.025], ["Se", "4a", 0.3064, 0.4039, 0.2467], ["Se", "4a", 0.3319, 0.2492, 0.4788], ["Se", "4a", 0.3697, 0.1599, 0.2932], ["Se", "4a", 0.3976, 0.3171, 0.8299], ["Se", "4a", 0.4001, 0.0993, 0.0108]]}}, "measured": ["Measured at an unlisted temperature: a = 15.111 Å, b = 13.242 Å, c = 10.041 Å and β = 99.77° (Do and Kanatzidis, Journal of Alloys and Compounds 381, 41, 2004; COD 1536471). The relaxed volume is 0.8% smaller. In the measured cell, the relaxed fractional coordinates put every atom within 0.13 Å of its measured place. One Se atom's nearest Se in the measured crystal lies at 2.37 Å, and in the relaxed one those two lie 2.45 Å apart. Either the calculation or the measurement may be at fault, since published coordinates are often much less sure than the cell."], "notes_on_the_results": {"notes": ["Relaxed Rb₃Nb₂AsSe₁₁: space group Cc, 34 atoms in the primitive cell, 28.89 Å³ per atom, 4.69 g/cm³", "Neighbours: Rb1 has 11 Se at 3.40 to 4.07 Å [1 more Se at 4.44 Å]. Rb2 has 10 Se at 3.43 to 3.95 Å and 1 As at 3.98 Å [1 more Se at 4.15 Å]. Rb3 has 10 Se at 3.34 to 4.16 Å and 1 As at 3.55 Å [2 more Se at 4.52 to 4.60 Å]. Nb1 has 7 Se at 2.37 to 2.85 Å [distorted NbSe₇ pentagonal bipyramid]. Nb2 has 7 Se at 2.36 to 2.90 Å [distorted NbSe₇ pentagonal bipyramid]. As has 3 Se (1 at 2.40, 1 at 2.42 and 1 at 2.50 Å) and 2 Rb at 3.55 and 3.98 Å. Se1 and Se4 have 1 Nb at 2.36 to 2.37 Å and 4 Rb at 3.34 to 3.68 Å. Se2 has 1 Se at 2.45 Å, 1 Nb at 2.60 Å (Se–Se–Nb 63°) and 3 Rb (1 at 3.51, 1 at 3.60 and 1 at 3.95 Å). Se3 has 1 As at 2.40 Å, 1 Nb at 2.65 Å (As–Se–Nb 101°) and 2 Rb at 3.43 and 3.58 Å. Se5 has 1 Se at 2.45 Å, 2 Nb at 2.64 and 2.90 Å and 4 Rb at 3.56 to 4.05 Å. Se6 and Se8 have 1 Se at 2.39 to 2.42 Å, 1 Nb at 2.60 to 2.63 Å (Se–Se–Nb 63 to 64°) and 2 Rb at 3.35 to 3.57 Å. Se7 and Se9 have 1 Se at 2.39 to 2.42 Å, 2 Nb at 2.61 to 2.85 Å and 2 Rb at 3.54 to 3.86 Å. Se10 and Se11 have 1 As at 2.42 to 2.50 Å, 1 Nb at 2.65 to 2.72 Å (As–Se–Nb 88 to 92°) and 3 Rb at 3.71 to 4.16 Å. The shortest Nb–Nb distance is 3.67 Å.", "Formation energy: −0.756 eV per atom, from bcc Rb (space group Im-3m), bcc Nb (space group Im-3m), grey As (space group R-3m) and trigonal Se (space group P3_121).", "Magnetism: no moments survive from a start with parallel spins.", "Band gap (optB86b-vdW): 1.09 eV, indirect, from Γ to a point near k = (0.89, 0.07, −0.56). The least direct gap is 1.17 eV, at a point near k = (0.75, 0.01, −0.57). Here k is in the reciprocal axes of the conventional cell."]}, "run_times": {"this_calculation": ["The learned potential PET-MAD, first guess at the structure, which DFT may not use (34 atoms): 11 s on 4 vCPUs (AMD EPYC).", "VASP, optB86b-vdW single point, 2 runs (34 atoms): 4.9 min (9 k-points, spin-polarised, light settings) and 6.4 min (24 k-points) on 32 vCPUs.", "The learned potential PET-OMat, finite-difference Hessian to precondition DFT's relaxation (34 atoms): 15 s on 4 vCPUs (Intel Xeon).", "VASP, optB86b-vdW relaxation (34 atoms, 9 k-points, 6 steps): 17 min on 32 vCPUs (AMD EPYC).", "VASP, optB86b-vdW single point with band energies (34 atoms, 12 k-points, bands at 112 k-points): 31 min on 32 vCPUs (AMD EPYC).", "Together these used 32 vCPU-hours."]}}